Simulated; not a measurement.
{"formula": "Ba2LuNpO6", "space_group": "Fm-3m", "property": "Bader charges", "method": {"name": "r²SCAN+U (U = 1 eV on Np), with Bader's analysis of the density", "program": "our DFT code", "known_error": "In our tests on over 100 crystals, our DFT code's and VASP's mean charges of an element differed by 0.01 e in the median, and by about 0.3 e at most, in perchlorates, where our DFT code's match a calculation with all the electrons."}, "notes": ["A Bader charge is not an oxidation state: in a salt it's usually smaller, and in an alloy it also counts how the atoms share the space.", "Our own script averages the atoms' charges, and gives any maximum of the density on a bond between two like atoms of a non-metal or metalloid to those atoms.", "The values leave out spin–orbit coupling.", "The remaining notes are on the crystal's structure and ground state.", "The ground state's moments on neptunium are the spins alone, without the orbital moments that spin–orbit coupling brings. The real moments on neptunium, and their order, may be quite different, or they may vanish.", "With spin–orbit coupling a gap in r²SCAN+U is usually too narrow, so it needn't be nearer the real one than the gap without.", "r²SCAN+U can choose the wrong magnetic order, or give one to a crystal that really has none."], "caution": "The crystal's structure or ground state is in some doubt; see the notes after the results.", "structure": {"cell": {"a": 8.647}, "sites": [["Ba", "8c", 0.25, 0.25, 0.25], ["Lu", "4a", 0, 0, 0], ["Np", "4b", 0.5, 0.5, 0.5], ["O", "24e", 0.253, 0, 0]], "relaxed_in": "r²SCAN+U (U = 1 eV on Np)", "starting_structure": "a guess, made by putting other elements into another crystal's structure, and relaxing or resizing it with learned potentials"}, "values": {"mean_charges_e": {"Ba": 1.59, "Lu": 2.18, "Np": 2.64, "O": -1.33}, "mean_basin_volumes_Å3": {"Ba": 24.1, "Lu": 11.4, "Np": 14.4, "O": 14.6}}, "ground_state": {"method": "r²SCAN+U", "program": "our DFT code", "energy_above_hull_meV_per_atom": 0, "magnetic_order": "antiferromagnetic"}, "notes_on_the_results": {"notes": ["The remaining notes are on the crystal's structure and ground state.", "An order of the f orbitals strains the crystal by up to 0.4% and shifts atoms by up to 0.02 Å, which is averaged out in the structure that is given."]}, "run_times": {"this_property": ["Our DFT code, r²SCAN+U single point with Bader charges (20 atoms, 108 k-points, spin-polarised): 30 s on 16 vCPUs (Intel Xeon)."]}}